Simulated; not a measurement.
{"formula": "Ba3Gd4O9", "space_group": "R3", "property": "electric field gradients and quadrupole couplings", "method": {"name": "r²SCAN", "program": "dft", "known_error": "In our tests on 74 crystals, none a known magnet or with a U, 83 quadrupole couplings lay typically 10% from the measured ones, but small ones can be far off, and in four salts with nearly degenerate d orbitals Fe's Mössbauer splittings were mostly 1.6 to 3 times too large."}, "notes": ["The gradients are for atoms at rest. Vzz is the tensor's principal value of largest size. A coupling is the size of eQVzz/h, for the isotope's tabulated quadrupole moment Q (Stone, IAEA, INDC(NDS)-0833, 2021). A site's number counts its element's sites in the structure's order.", "Spin–orbit coupling is left out, which can move the gradients at and beside Gd. In our tests it moved some heavy elements' by next to nothing, and Bi's in Bi₂Se₃ by over half.", "The gradient at Gd1, Gd2, Gd3 and Gd4 is less sure than the known error says: in our tests on three metals, Gd's was 0.4 to 1.6 times the measured one.", "The gradients are those of the magnetic state, whose order, uneven filling of the orbitals or slight distortion can give a site a gradient or an asymmetry that the structure's symmetry forbids. Where it makes a site's atoms differ, the largest is given. An NQR line leaves out the hyperfine field of that order, which would split it.", "The remaining notes are on the crystal's structure and ground state.", "The gap in r²SCAN is typically 20 to 30% too narrow, by our tests.", "r²SCAN can choose the wrong magnetic order, or give one to a crystal that really has none."], "caution": "The crystal's structure or ground state is in some doubt; see the notes after the results.", "values": {"sites": {"Ba1": {"Vzz_1e21_V_per_m2": 11.5, "asymmetry": 0.0, "isotope": "137Ba", "quadrupole_coupling_size_MHz": 65.8, "highest_NQR_line_MHz": 32.9}, "Ba2": {"Vzz_1e21_V_per_m2": 11.9, "asymmetry": 0.0, "isotope": "137Ba", "quadrupole_coupling_size_MHz": 67.8, "highest_NQR_line_MHz": 33.9}, "Ba3": {"Vzz_1e21_V_per_m2": 17.1, "asymmetry": 0.0, "isotope": "137Ba", "quadrupole_coupling_size_MHz": 97.5, "highest_NQR_line_MHz": 48.7}, "Gd1": {"Vzz_1e21_V_per_m2": -10.5, "asymmetry": 0.0, "isotope": "155Gd", "quadrupole_coupling_size_MHz": 322, "highest_NQR_line_MHz": 161}, "Gd2": {"Vzz_1e21_V_per_m2": -12.4, "asymmetry": 0.0, "isotope": "155Gd", "quadrupole_coupling_size_MHz": 380, "highest_NQR_line_MHz": 190}, "Gd3": {"Vzz_1e21_V_per_m2": -8.76, "asymmetry": 0.0, "isotope": "155Gd", "quadrupole_coupling_size_MHz": 269, "highest_NQR_line_MHz": 134}, "Gd4": {"Vzz_1e21_V_per_m2": -8.37, "asymmetry": 0.0, "isotope": "155Gd", "quadrupole_coupling_size_MHz": 257, "highest_NQR_line_MHz": 129}, "O1": {"Vzz_1e21_V_per_m2": -1.89, "asymmetry": 0.13, "Vzz_axis": "at 13° to its shortest bond (to Gd)", "isotope": "17O", "quadrupole_coupling_size_MHz": 1.17, "highest_NQR_line_MHz": 0.349}, "O2": {"Vzz_1e21_V_per_m2": -2.43, "asymmetry": 0.23, "Vzz_axis": "at 13° to its shortest bond (to Gd)", "isotope": "17O", "quadrupole_coupling_size_MHz": 1.5, "highest_NQR_line_MHz": 0.447}, "O3": {"Vzz_1e21_V_per_m2": -2.31, "asymmetry": 0.24, "Vzz_axis": "towards a neighbouring Gd", "isotope": "17O", "quadrupole_coupling_size_MHz": 1.43, "highest_NQR_line_MHz": 0.424}}}, "structure": {"cell": {"a": 6.165, "c": 25.827}, "sites": [["Ba", "3a", 0, 0, 0], ["Ba", "3a", 0, 0, 0.1676], ["Ba", "3a", 0, 0, 0.5785], ["Gd", "3a", 0, 0, 0.3024], ["Gd", "3a", 0, 0, 0.4282], ["Gd", "3a", 0, 0, 0.7397], ["Gd", "3a", 0, 0, 0.8661], ["O", "9b", 0.0151, 0.4304, 0.0289], ["O", "9b", 0.0939, 0.759, 0.9174], ["O", "9b", 0.1023, 0.3449, 0.4747]], "relaxed_in": "r²SCAN", "starting_structure": "a calculated one from the Open Quantum Materials Database"}, "ground_state": {"method": "r²SCAN", "program": "dft", "energy_above_hull_meV_per_atom": 33, "magnetic_order": "ferrimagnetic", "kind_of_order_is_decided_in_this_method": false}, "notes_on_the_results": {"notes": ["By Löwdin's projections, O1's p orbital along the axis of Vzz holds 1.66 electrons, and the two across it 1.66 each on average; O2's p orbital along the axis of Vzz holds 1.67 electrons, and the two across it 1.65 each on average; O3's p orbital along the axis of Vzz holds 1.67 electrons, and the two across it 1.66 each on average. These counts move charge from anions to cations, so they compare only between sites with like neighbours, and to about 0.03 electron. So small an imbalance says little about the gradient.", "The remaining notes are on the crystal's structure and ground state.", "The magnetic order is undecided, since the lowest states are too close to rank with confidence. Its opposed Gd moments are equal, as in an antiferromagnet, and it counts as ferrimagnetic only because no symmetry relates their sites."]}, "run_times": {"this_property": ["r²SCAN single point with electric field gradients (16 atoms, 196 k-points, spin-polarised): 37 s on 16 vCPUs (AMD EPYC).", "r²SCAN single point (16 atoms, 196 k-points, spin-polarised): 39 s on 16 vCPUs (AMD EPYC).", "Together these used 20 vCPU-minutes."]}}